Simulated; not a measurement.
{"formula": "Rb2UF6", "space_group": "Cmcm", "property": "electronic permittivity and Born charges", "method": {"name": "HSE06 perturbation theory, with the ions held, on the structure from r²SCAN+U (U = 1 eV on uranium), in its magnetic order and averaged over that order's domains", "program": "dft", "known_error": "In our tests of HSE06 on 15 magnetic insulators, beside four in which it gave no value or didn't finish, the electronic permittivity was typically 6% from the measured one, and no crystal's mean error was much over 10%, except in two compounds of Eu, whose values were 20 and 51% too high."}, "notes": ["The indices and the reflectance, at normal incidence, hold well below the gap and above the vibrations, and the polarisability is by Clausius and Mossotti's relation. A single permittivity is a mean over directions, and the single index and the reflectance follow from the mean electronic permittivity. The principal indices are listed lowest first, and the birefringence is their spread.", "Tensors have x along a and y in the plane of a and b, and a Born tensor is that of the atom at its site's listed position, with a row for each direction of the field. An element's sites are numbered in the structure's order.", "The structure's stability wasn't tested in HSE06.", "The values leave out spin–orbit coupling.", "The remaining notes are on the crystal's structure and ground state.", "A real form can lie above another if it is made at high pressure or temperature. DFT can also misrank two forms, as r²SCAN puts rutile above anatase, and hcp Co above bcc.", "The ground state's moments on uranium are the spins alone, without the orbital moments that spin–orbit coupling brings. The real moments on uranium, and their order, may be quite different, or they may vanish.", "In our tests on UO₂, CeO₂ and CeF₃, the gap in r²SCAN+U was about 1 to 3 eV too narrow (against the measured gaps in Chen and Kaltsoyannis, J. Phys. Chem. C 126, 11426, 2022; Lukens et al., Chemical Science, 2023; and Itoh et al., Journal of Luminescence, 2009).", "With spin–orbit coupling a gap in r²SCAN+U is usually too narrow, so it needn't be nearer the real one than the gap without.", "r²SCAN+U can choose the wrong magnetic order, or give one to a crystal that really has none."], "caution": "The crystal's structure or ground state is in some doubt; see the notes after the results.", "values": {"electronic_permittivity": 2.24, "refractive_index": 1.5, "principal_refractive_indices": [1.488, 1.498, 1.503], "birefringence": 0.015, "reflectance_below_the_gap": 0.04, "electronic_polarisability_Å3_per_formula_unit": 11.1, "electronic_permittivity_tensor": [[2.24, 0, 0], [0, 2.21, 0], [0, 0, 2.26]], "born_charges_e": [{"site": "Rb", "mean": 1.27, "tensor": [[1.28, 0, 0], [0, 1.28, 0.09], [0, 0.06, 1.25]]}, {"site": "U", "mean": 4.77, "tensor": [[4.84, 0, 0], [0, 4.55, 0], [0, 0, 4.92]]}, {"site": "F1", "mean": -1.26, "tensor": [[-0.62, 0, 0], [0, -1.14, -0.25], [0, -0.25, -2.01]]}, {"site": "F2", "mean": -1.21, "tensor": [[-1.23, 0.43, 0], [0.44, -1.5, 0], [0, 0, -0.88]]}, {"site": "F3", "mean": -1.19, "tensor": [[-1.84, 0.42, 0], [0.38, -0.91, 0], [0, 0, -0.82]]}]}, "measured": ["Measured on Rb2UF6 (phase not stated): refractive index 1.477 (middle principal value).", "Measured on Rb2UF6 (phase not stated): refractive index 1.473 (least principal value)."], "structure": {"cell": {"a": 6.961, "b": 12.165, "c": 7.52}, "sites": [["Rb", "8f", 0, 0.1564, 0.0009], ["U", "4c", 0, 0.4476, 0.25], ["F", "8f", 0, 0.3984, 0.5437], ["F", "8g", 0.1951, 0.2978, 0.25], ["F", "8g", 0.2013, 0.0072, 0.25]], "relaxed_in": "r²SCAN+U (U = 1 eV on uranium)", "starting_structure": "a measured one from the Crystallography Open Database"}, "ground_state": {"method": "r²SCAN+U", "program": "dft", "energy_above_hull_meV_per_atom": 8, "magnetic_order": "ferromagnetic", "kind_of_order_is_decided_in_this_method": false}, "notes_on_the_results": {"notes": ["The remaining notes are on the crystal's structure and ground state.", "The crystal lies 8 meV per atom above another structure of this formula, one built by analogy with a form of K₂UF₆, in space group Immm.", "The magnetic order is undecided, since the lowest states are too close to rank with confidence.", "An order of the f orbitals shifts atoms by up to 0.02 Å, which is averaged out in the structure that is given."]}, "run_times": {"this_property": ["HSE06 single point (18 atoms, 3×3×3 k-mesh, spin-polarised): 4.7 min on 16 vCPUs (AMD EPYC).", "HSE06 DFPT permittivity and Born charges with their ground state (18 atoms, 3×3×3 k-mesh, spin-polarised): 32 min on 32 vCPUs (AMD EPYC).", "Together these used 18 vCPU-hours."]}}